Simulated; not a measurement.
{"formula": "InS", "space_group": "Pnnm", "property": "point defect", "of": {"defect": "N on S's site"}, "method": {"name": "r²SCAN supercell at one k-point, searched from several starting structures in PBEsol, corrected for its size, and set against HSE06's band edges", "program": "VASP 6.6.1, with our DFT code for the band edges and the permittivity, and pydefect 0.10.1 for the correction", "known_error": "Twenty-four acceptors' levels were 0.26 eV from measured ones on average, and mostly too deep; formation energies were 0.5 eV off for Schottky and Frenkel pairs, nearly all in halides, and a like calculation of neutral oxygen vacancies was 0.8 eV off."}, "notes": ["Charges from +3 to −1 were calculated, in a supercell of 48 atoms whose images lie 10.2 Å apart. There, at one mean-value k-point, away from Γ, VASP relaxed 13 defect structures with PBEsol, and then, with r²SCAN, the best at each charge that the defect held. A relaxation stops, often at its first step in the second functional, once it is predicted to gain under 4 meV more in the first or 8 meV in the second, and that gain is counted. One that runs out of steps may have up to 50 meV left. The size correction (after Kumagai and Oba) uses a static permittivity of 12.7 to 15.5 by axis.", "Only the nearest neighbours are listed, so longer bonds may be left out.", "The remaining notes are on the crystal's structure and ground state.", "The gap in r²SCAN is typically 20 to 30% too narrow, by our tests."], "caution": "Some of these results are doubtful; see the notes after them.", "structure": {"cell": {"a": 4.703, "b": 10.658, "c": 3.964}, "sites": [["In", "4g", 0.124, 0.1194, 0], ["S", "4g", 0.0417, 0.6552, 0]], "relaxed_in": "r²SCAN", "starting_structure": "a measured one from the Crystallography Open Database"}, "values": {"stable_charges": null, "transition_levels": null, "formation_energy_with_fermi_level_at_valence_band_top_eV": null, "formation_energy_with_fermi_level_in_mid_gap_eV": null}, "ground_state": {"method": "r²SCAN", "program": "our DFT code", "energy_above_hull_meV_per_atom": 0, "magnetic_order": "none"}, "notes_on_the_results": {"notes": ["The band edges are HSE06's, by our DFT code, 2.2 eV apart. Aligned by the mean electrostatic potential, HSE06's valence-band top lies 0.28 eV below r²SCAN's, and its conduction-band bottom 0.13 eV above r²SCAN's, whose gap is 1.79 eV with the supercell's settings. Unless it is said below, a deep level stays put while those edges move, so its depth changes by that edge's shift.", "The defect's levels aren't settled, since at a charge of +3 the whole cell rearranged. Started from the same rearrangement, the perfect supercell gains nothing that matters in PBEsol, so the rearrangement is the defect's own, and reaches too far for this cell.", "The study goes on without counting those runs of the defect, so none of the numbers below is settled. That leaves no calculated state at a charge of +3, though one there may be stable. It may lie far lower, so any formation energy below may be far too high, and any charge beyond those that were calculated is a guess. As the Fermi level rises through the gap, the defect's charge goes from +2 to 0, then −1. (+2/0) lies 0.27 eV above the valence-band top and 1.93 eV below the conduction-band bottom. It takes more than one electron at once (negative U), and there the charge +1 lies 0.22 eV higher. (0/−1) lies 0.76 eV above the valence-band top and 1.44 eV below the conduction-band bottom. A missing state could only deepen the acceptor level.", "At a charge of −1, it has 3 In at 2.12 Å, where S had 3 In at 2.53 to 2.56 Å. At a charge of 0, with one unpaired electron and 79% of the atoms' spin on one N, it has 3 In at 2.18 Å, where S had 3 In at 2.53 to 2.56 Å, and lies 0.6 Å off the site. At a charge of +2, with one unpaired electron and 61% of the atoms' spin on one N, it has 1 S at 1.67 Å and 2 In at 2.28 Å, where S had 3 In at 2.53 to 2.56 Å, and lies 1.0 Å off the site, and one S atom has moved 0.9 Å towards the defect's site.", "Formation energy, not settled: 2.21 eV with the Fermi level in mid-gap (2.02 eV at the valence-band top and 1.12 eV at the conduction-band bottom), under the conditions of growth that favour the defect most, with chemical potentials, counted from the elements at 0 K, of −1.03 eV for N and −1.40 eV for S, in equilibrium with elemental In and N₂ gas at 1000 K and 1 bar.", "At a charge of 0 the defect can capture an electron from the conduction-band bottom, which frees 1.44 eV. Its luminescence isn't settled, since its levels aren't, so these numbers are only for information. The atoms then move, by 4.1 amu^½ Å in mass-weighted distance, and give 0.48 eV to phonons, so the emission peaks at 0.96 eV. Of that relaxation, 0.10 eV is the correction for the cell's size, mostly for the ions' polarisation beyond it. The motion and its forces are only those within the cell. By the forces that set off that motion, the phonons' mean energy is 22 meV, and so the Huang–Rhys factor is 22. That makes the band 0.24 eV wide at half its height in the cold, and 0.38 eV at 300 K. The two states' parabolas cross 0.49 eV up, which is the classical barrier to capture without light. Any error in HSE06's gap passes into these energies.", "At a charge of +3 at least one starting structure didn't settle, or rearranged the whole cell, and is left out. That near the valence-band top, and at so high a charge, (+2/0) may not lie in the gap at all, given the error of the correction for the cell's size.", "These further numbers aren't settled. A state at a charge of +3 isn't counted, since the whole cell rearranged. If it is counted, then by r²SCAN's own states, at +3, +2, +1, 0 and −1, the uncounted state at a charge of +3 misses being stable by 0.22 eV.", "Another form of this crystal is 5 meV per atom lower, so this one may be unstable to a distortion that this supercell can't hold.", "The remaining notes are on the crystal's structure and ground state.", "Its volume ends 7% larger than in the measured structure from which it began, which is beyond the usual error."]}, "run_times": {"this_property": ["Our DFT code, r²SCAN single point (8 atoms, 48 k-points): 4 s on 4 vCPUs (AMD EPYC).", "Our DFT code, HSE06 single point with band energies (8 atoms, 64 k-points, bands at 6 k-points): 62 s on 16 vCPUs (AMD EPYC).", "Our DFT code, r²SCAN single point with band energies (8 atoms, 96 k-points, bands at 4 k-points): 6 s on 4 vCPUs (AMD EPYC).", "Our DFT code, r²SCAN DFPT Γ-point phonons, permittivity and Born charges with their ground state (8 atoms, 80 k-points, further k-points of its own for the field's response): 22 s on 16 vCPUs (AMD EPYC).", "pydefect, finite-size charge corrections, 30 runs: 2 to 3 s each on 4 vCPUs, summing to 69 s.", "Its runs, timed or not, include those on the perfect crystal, and any on an element, but not those behind its hull of competing phases."]}}